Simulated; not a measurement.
{"formula": "CdZnTe2", "space_group": "R3m", "property": "point defect", "of": {"defect": "Li on Zn's site"}, "method": {"name": "HSE06 supercell at one k-point, with the atoms held where r²SCAN+rVV10 left them after a search in PBEsol, and corrected for its size", "program": "VASP 6.6.1, with our DFT code for the band gap and the permittivities, and pydefect 0.10.1 for the correction", "known_error": "Only two deep acceptors' levels were checked, which were 0.06 and 0.13 eV deeper than measured."}, "notes": ["Charges from +1 to −1 were calculated, in a supercell of 48 atoms whose images lie 11.8 Å apart. There, at one mean-value k-point, away from Γ, VASP relaxed eight defect structures with PBEsol, and then, with r²SCAN+rVV10, the best at each charge that the defect held. A relaxation stops, often at its first step in the second functional, once it is predicted to gain under 4 meV more in the first or 8 meV in the second, and that gain is counted. One that runs out of steps may have up to 50 meV left. The size correction (after Kumagai and Oba) uses a static permittivity of 10.5 to 10.7 by axis.", "Only the nearest neighbours are listed, so longer bonds may be left out.", "A shallow level's depth isn't the hybrid's own, since the model takes its mass and permittivity from the study in r²SCAN.", "The remaining notes are on the crystal's structure and ground state.", "The gap in r²SCAN+rVV10 is typically 20 to 30% too narrow, by our tests.", "With spin–orbit coupling a gap in r²SCAN+rVV10 is usually too narrow, so it needn't be nearer the real one than the gap without."], "caution": "Some of these results are doubtful; see the notes after them.", "values": {"host_band_gap_eV": 1.69, "stable_charges": [0, -1], "transition_levels": [{"charges": "0/-1", "above_valence_band_eV": 0.06, "below_conduction_band_eV": 1.62, "kind": "shallow acceptor"}]}, "structure": {"cell": {"a": 4.446, "c": 21.933}, "sites": [["Cd", "3a", 0, 0, 0], ["Zn", "3a", 0, 0, 0.4977], ["Te", "3a", 0, 0, 0.128], ["Te", "3a", 0, 0, 0.6176]], "relaxed_in": "r²SCAN+rVV10", "starting_structure": "a calculated one from the Alexandria database"}, "ground_state": {"method": "r²SCAN+rVV10", "program": "our DFT code", "energy_above_hull_meV_per_atom": 21, "magnetic_order": "none"}, "notes_on_the_results": {"notes": ["VASP then ran HSE06 on two of the defect's structures and on the perfect cell, with the atoms held. Those are the states that were stable in r²SCAN or might become so, and the hybrid hasn't tested any other charge. The valence-band top is the perfect cell's highest level, moved by r²SCAN's step from its k-point to the true top, and the gap of 1.7 eV is HSE06's by our DFT code. These values leave out spin–orbit coupling, which narrows the ground state's gap by 0.27 eV.", "As the Fermi level rises through the gap, the defect's charge goes from 0 to −1. (0/−1) is shallow: no deeper state of its hole was found, and a hydrogen-like model with a calculated band mass of 0.53 free-electron masses binds it by roughly 0.064 eV. No positive state was found to be stable in the gap.", "Counting from the valence-band top, the study from r²SCAN+rVV10's energies, in the same gap, has (0/−1) shallow, about 0.064 eV from the valence-band top by a hydrogen-like model.", "At a charge of −1, it has 4 Te at 2.67 to 2.75 Å, where Zn had 4 Te at 2.63 to 2.69 Å.", "In HSE06 some of the charge is in a band at a charge of 0, so that state is left out.", "These further numbers aren't settled. A state at a charge of 0 isn't counted, since some of the charge is in a band. If it is counted, then by HSE06's own states, at 0 and −1, (0/−1) lies 0.13 eV above the valence-band top. The energy of so spread a hole depends on the cell. At its one k-point, the perfect crystal's highest filled level lies 0.15 eV below the valence-band top, and the hole gains up to 0.09 eV by exchange with itself.", "The remaining notes are on the crystal's structure and ground state.", "Another structure of this formula, one from the Materials Project in space group I-42d, lies 18 meV per atom below the crystal."]}, "run_times": {"this_property": ["Our DFT code, r²SCAN single point, 2 runs (4 atoms): 6 s (108 k-points) and 7 s (338 k-points) on 4 vCPUs (AMD EPYC).", "Our DFT code, r²SCAN single point with band energies, 3 runs (4 atoms): from 4 s (108 k-points, bands at 3 k-points) to 15 s (196 k-points, bands at 4 k-points) on 4 vCPUs (AMD EPYC), summing to 27 s.", "Our DFT code, HSE06 single point (4 atoms, 108 k-points): 17 s on 16 vCPUs (AMD EPYC).", "Our DFT code, r²SCAN DFPT Γ-point phonons, permittivity and Born charges with their ground state (4 atoms, 196 k-points, 784-point k-mesh for the density and further k-points of its own for the field's response): 33 s on 16 vCPUs (AMD EPYC).", "pydefect, finite-size charge corrections, 8 runs: 2 to 4 s each on 4 vCPUs (AMD EPYC), summing to 24 s.", "Its runs, timed or not, include those on the perfect crystal, and the semilocal search for the defect's structures."]}}